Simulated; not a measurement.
{"formula": "Cd4Te3S", "space_group": "Pmm2", "property": "point defect", "of": {"defect": "S on Te's site", "site": ["Te", "2g", 0, 0.2628, 0.7653]}, "method": {"name": "HSE06 supercell at one k-point, with the atoms held where r²SCAN+rVV10 left them after a search in PBEsol, and corrected for its size", "program": "VASP 6.6.1, with our DFT code for the band gap and the permittivities, and pydefect 0.10.1 for the correction", "known_error": "This sort of defect wasn't checked systematically, but donors' levels deeper than 0.1 eV were 0.3 eV from measured ones on average, and anion vacancies' 0.5 eV."}, "notes": ["Charges from +2 to −2 were calculated, in a supercell of 48 atoms whose images lie 11.0 Å apart. There, at one mean-value k-point, away from Γ, VASP relaxed 18 defect structures with PBEsol, and then, with r²SCAN+rVV10, the best at each charge that the defect held. A relaxation stops, often at its first step in the second functional, once it is predicted to gain under 4 meV more in the first or 8 meV in the second, and that gain is counted. One that runs out of steps may have up to 50 meV left. The size correction (after Kumagai and Oba) uses a static permittivity of 10.3 to 10.6 by axis. Of two sites it is on the one that is lowest at a charge of 0, by 0.09 eV in PBEsol. Its other charges were started only there, and on another site its levels may differ.", "An electron that might trap itself beside it wasn't sought. Only the nearest neighbours are listed, so longer bonds may be left out.", "The remaining notes are on the crystal's structure and ground state.", "Without spin–orbit coupling, a narrow gap in r²SCAN+rVV10 of a compound of Sb, Te, Hg or Tl can be too wide as well as too narrow.", "With spin–orbit coupling a gap in r²SCAN+rVV10 is usually too narrow, so it needn't be nearer the real one than the gap without."], "caution": "The crystal's structure or ground state is in some doubt; see the notes after the results.", "structure": {"cell": {"a": 4.493, "b": 9.017, "c": 6.305}, "sites": [["Cd", "1a", 0, 0, 0], ["Cd", "1b", 0, 0.5, 0.0561], ["Cd", "2h", 0.5, 0.2697, 0.4989], ["Te", "1c", 0.5, 0, 0.2673], ["Te", "2g", 0, 0.2628, 0.7653], ["S", "1d", 0.5, 0.5, 0.2623]], "relaxed_in": "r²SCAN+rVV10", "starting_structure": "a calculated one, made by putting other elements into a structure from the Materials Project or the Crystallography Open Database and relaxing it with the learned potential PET-OMat"}, "values": {"host_band_gap_eV": 1.35, "stable_charges": [0], "transition_levels": []}, "ground_state": {"method": "r²SCAN+rVV10", "program": "our DFT code", "energy_above_hull_meV_per_atom": 21, "magnetic_order": "none"}, "notes_on_the_results": {"notes": ["VASP then ran HSE06 on one of the defect's structures and on the perfect cell, with the atoms held. Those are the states that were stable in r²SCAN or might become so, and the hybrid hasn't tested any other charge. The valence-band top is the perfect cell's highest level, moved by r²SCAN's step from its k-point to the true top, and the gap of 1.3 eV is HSE06's by our DFT code. These values leave out spin–orbit coupling, which narrows the ground state's gap by 0.18 eV.", "The defect is neutral at every Fermi level, with no level found in the gap. No positive state was found to be stable in the gap. No negative state was found to be stable in the gap.", "Counting from the valence-band top, the study from r²SCAN+rVV10's energies, in the same gap, has no level in the gap.", "At a charge of 0, it has 4 Cd at 2.57 to 2.60 Å, where Te had 4 Cd at 2.81 Å.", "The remaining notes are on the crystal's structure and ground state.", "Another structure of this formula, one from Alexandria in space group Pmn2_1, lies 7 meV per atom below the crystal."]}, "run_times": {"this_property": ["Our DFT code, r²SCAN single point, 2 runs (8 atoms): 12 s (140 k-points) and 21 s (36 k-points) on 4 vCPUs (AMD EPYC).", "Our DFT code, r²SCAN single point with band energies, 4 runs (8 atoms): from 11 s (96 k-points, bands at 4 k-points) to 65 s (96 k-points, bands at 108 k-points) on 4 vCPUs, summing to 2.3 min.", "Our DFT code, HSE06 single point (8 atoms, 72 k-points): 81 s on 16 vCPUs (AMD EPYC).", "Our DFT code, r²SCAN DFPT Γ-point phonons, permittivity and Born charges with their ground state (8 atoms, 96 k-points, 350-point k-mesh for the density and further k-points of its own for the field's response): 9.9 min on 4 vCPUs (Intel Xeon Platinum 8488C).", "pydefect, finite-size charge corrections, 14 runs: 2 to 4 s each on 4 vCPUs (AMD EPYC), summing to 31 s.", "Its runs, timed or not, include those on the perfect crystal, and the semilocal search for the defect's structures."]}}